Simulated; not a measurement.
{"formula": "Cs2NaCrF6", "space_group": "R-3m", "property": "band gap", "method": {"name": "HSE06, without phonons or spin–orbit coupling", "program": "dft", "known_error": "In our tests on 44 magnetic insulators of 3d metals, HSE06 missed the measured gap, mostly an edge of absorption, by 0.7 eV on average, and was usually too wide."}, "notes": ["The least direct gap is taken within one spin.", "Excitations within a partly filled d shell can absorb light far below this gap.", "Coordinates of k are in the reciprocal axes of the conventional cell.", "The remaining notes are on the crystal's structure and ground state.", "r²SCAN+U can choose the wrong magnetic order, or give one to a crystal that really has none."], "caution": "The crystal's structure or ground state is in some doubt; see the notes after the results.", "structure": {"cell": {"a": 6.232, "c": 30.254}, "sites": [["Cs", "6c", 0, 0, 0.1279], ["Cs", "6c", 0, 0, 0.2822], ["Na", "6c", 0, 0, 0.4033], ["Cr", "3a", 0, 0, 0], ["Cr", "3b", 0, 0, 0.5], ["F", "18h", 0.142, 0.858, 0.4617], ["F", "18h", 0.1471, 0.8529, 0.0362]], "relaxed_in": "r²SCAN+U (U = 1 eV on Cr)", "starting_structure": "a measured one from the Crystallography Open Database"}, "values": {"band_gap_eV": 5.86, "gap_type": "indirect, but nearly direct", "valence_top_at": "zone-boundary point k = (0, 0, 1.5)", "conduction_bottom_at": "zone-boundary point k = (0, 0.5, 1)", "least_direct_gap_eV": 5.88, "least_direct_gap_at": "zone-boundary point k = (0, 0.5, 1)", "sizes_of_the_largest_moments_within_atomic_spheres_μB": {"Cr": 2.44}}, "ground_state": {"method": "r²SCAN+U", "program": "dft", "energy_above_hull_meV_per_atom": 0, "band_gap_eV": 4.11, "magnetic_order": "ferromagnetic", "kind_of_order_is_decided_in_this_method": false}, "notes_on_the_results": {"notes": ["Both edges belong to the majority spin.", "The remaining notes are on the crystal's structure and ground state.", "The magnetic order is undecided, since the lowest states are too close to rank with confidence."]}, "run_times": {"this_property": ["HSE06 single point with band energies (20 atoms, 25 k-points, bands at 5 k-points, spin-polarised): 50 s on 16 vCPUs (AMD EPYC)."]}}